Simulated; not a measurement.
{"formula": "Sc4RhAl3", "space_group": "P4/mmm", "property": "relaxed structure and formation energy", "method": {"name": "r²SCAN", "program": "dft", "known_error": "On alloys and other crystals with few anions or none in our tests, it missed measured formation enthalpies by 0.05 eV per atom and volumes by 1.5% on average. Its competing phases and elements may have used any of our builds. Put on one zero, their energies agreed within 0.13 meV per atom in nine of ten, but about one magnetic run in fifty ended in another state."}, "notes": ["A learned potential took the relaxation's first steps, and DFT finished it. No distortion of lower symmetry was looked for, except any that an order of spins or orbitals brings, so the crystal may be unstable against one.", "The hull is built from a list of measured and predicted phases of these elements, in the same method. Most of those were relaxed by a learned potential and then loosely by DFT, which in a few left the potential's cell as it was.", "In our tests the cohesive energies of 22 transition metals missed by 0.4 eV per atom on average, and a compound carries its elements' errors in proportion.", "The states at the Fermi level are averaged over about 0.1 eV.", "A label such as Sc1 counts that element's sites, in the structure's order.", "The formation energy is relative to hcp Sc (ferromagnetic in r²SCAN, unlike the real metal; the moments lower that metal by about 40 meV per Sc atom), fcc Rh and fcc Al.", "Our list of phases has no other structure of this formula, so none was compared."], "values": {"formation_energy_eV_per_atom": -0.622, "energy_above_hull_meV_per_atom": 28, "cohesive_energy_eV_per_atom": 4.66, "band_gap_eV": 0.0, "states_at_fermi_level_per_eV_per_atom": 0.43, "unenhanced_sommerfeld_coefficient_mJ_per_K2_per_mol_of_atoms": 1.01, "density_g_per_cm3": 4.07, "volume_Å3_per_atom": 18.54, "magnetic_order": "none", "dimensions_of_bonding": 3, "is_polar": false, "nearest_neighbours_Å": {"Sc–Rh": 2.8, "Sc–Al": 2.91}, "neighbours": {"Sc1": "4 Rh at 2.80 Å, 4 Al at 2.91 Å and 6 Sc (1 at 3.02, 4 at 3.34 and 1 at 3.43 Å)", "Sc2": "8 Al at 2.92 Å and 6 Sc (4 at 3.34, 1 at 3.43 and 1 at 3.45 Å)", "Rh": "8 Sc at 2.80 Å and 2 Al at 3.22 Å", "Al1": "8 Sc at 2.92 Å", "Al2": "8 Sc (4 at 2.91 and 4 at 2.92 Å) and 1 Rh at 3.22 Å"}, "shortest_distances_of_other_pairs_Å": {"Rh–Rh": 3.34, "Al–Al": 3.34}, "lowest_mixture_of_other_formulas": [{"formula": "Sc2Al", "space_group": "P6_3/mmc", "share_of_atoms": 0.5, "formation_energy_eV_per_atom": -0.376, "structure_is_from": "the Materials Project"}, {"formula": "Sc6Rh5Al7", "space_group": "P6_3/mcm", "share_of_atoms": 0.375, "formation_energy_eV_per_atom": -0.96, "structure_is_by_analogy": true}, {"formula": "Sc2RhAl3", "space_group": "P6_3/mmc", "share_of_atoms": 0.125, "formation_energy_eV_per_atom": -0.818, "structure_is_from": "OQMD"}], "energy_above_that_mixture_meV_per_atom": 28}, "structure": {"cell": {"a": 3.336, "c": 13.323}, "sites": [["Sc", "2g", 0, 0, 0.1133], ["Sc", "2g", 0, 0, 0.3706], ["Rh", "1c", 0.5, 0.5, 0], ["Al", "1d", 0.5, 0.5, 0.5], ["Al", "2h", 0.5, 0.5, 0.2415]], "relaxed_in": "r²SCAN", "before_relaxation": {"source": "a calculated one from the Alexandria database", "space_group": "P4/mmm", "cell": {"a": 3.335, "c": 13.454}, "sites": [["Sc", "2g", 0, 0, 0.1131], ["Sc", "2g", 0, 0, 0.3705], ["Rh", "1c", 0.5, 0.5, 0], ["Al", "1d", 0.5, 0.5, 0.5], ["Al", "2h", 0.5, 0.5, 0.2417]]}}, "notes_on_the_results": {"notes": ["The relaxed crystal is itself among the listed phases, one from Alexandria.", "No lower state came from starting with parallel or opposed spins."]}, "run_times": {"relaxation_and_ground_state": ["The learned potential PET-MAD, first guess at the structure, which DFT may not use (8 atoms): 10 s on 4 vCPUs (AMD EPYC).", "r²SCAN single point, 9 runs: from 7 s (8 atoms, 256 k-points, light settings) to 27 s (16 atoms, 128 k-points, spin-polarised, light settings) on 4 vCPUs (AMD EPYC), summing to 2.4 min.", "r²SCAN single point (16 atoms, 128 k-points, spin-polarised, light settings): 10 s on 16 vCPUs (AMD EPYC).", "r²SCAN relaxation (8 atoms, 256 k-points, 5 steps): 14 s on 4 vCPUs (AMD EPYC).", "r²SCAN single point with band energies (8 atoms, 288 k-points, bands at 162 k-points): 14 s on 4 vCPUs (AMD EPYC).", "Together these used 15 vCPU-minutes."]}}